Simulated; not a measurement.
{"formula": "Ba2Cu4Te4O11Cl4", "space_group": "P-1", "property": "orbital make-up of the electronic states", "method": {"name": "r²SCAN+U (U = 3 eV on Cu), with Löwdin's projections of the states", "program": "our DFT code", "known_error": "In our tests on eleven compounds of Cr to Ni, VASP's U, which acts on other orbitals than our DFT code's, gave the d states 1 to 9 points more of the valence edge, in one made the lowest empty state another band's, and moved the d states' centre up by up to 0.4 eV and the anion's p down by up to 0.6 in the five where those were compared, while another choice of orbitals often changes a share by 10 to 60% of itself."}, "notes": ["Our DFT code projects the states on free atoms' orbitals, made orthogonal by Löwdin's method, and our own script averages over energy, so counts and shares are approximate.", "A shell's centre is the mean energy of the middle 80% of its filled states, over all its element's atoms, and its marks are the means around their 10% and 90% points. Its count includes its share of the bonds, so a formally empty shell has one too.", "What a shell has below the lowest energy that is counted, as in the 2s bands of N, O and F, is left out, so its count can be short.", "Energies are from the valence-band top, and states are counted down to −12 eV, or −17 for Ba 5p and Te 5s. A shell may have gaps between its marks, so its centre is a mean and needn't be a level. Weight in a distant band can pull a mark far out, and the centre too.", "The U lowers the filled states of the shell that it acts on and raises the empty ones, so these figures depend on its size.", "The shares of the highest filled and the lowest empty state are means over any states that are degenerate with them. Those within 0.3 eV can differ, since a flatter band nearby can outweigh that state.", "The rest of the states lies in shells that aren't named, such as most elements' outer s, or in no orbital, as between the atoms. Most metals' empty p shells aren't projected on, so their neighbours' counts and shares take in part of that weight.", "The empty d shell of Ba is projected on for the shares, and not for the counts.", "The d shell of Ba is wide enough to take in part of the neighbours' states, so its weight in the filled states can be too high.", "These states are calculated without spin–orbit coupling, which would split Ba 5p and Te 5p.", "The remaining notes are on the crystal's structure and ground state.", "In our tests on ten oxides and oxychlorides of divalent Cu, the gap in r²SCAN with a U missed measured ones by 0.4 eV on average, and was from 1.0 too narrow to 0.4 too wide.", "r²SCAN+U can choose the wrong magnetic order, or give one to a crystal that really has none."], "caution": "The crystal's structure or ground state is in some doubt; see the notes after the results.", "values": {"filled_shells": {"Ba 5p": {"electrons_per_atom": 6.0, "centre_eV": -11.47, "lower_mark_eV": -11.6, "upper_mark_eV": -10.4}, "Cu 3d": {"electrons_per_atom": 9.5, "centre_eV": -2.64, "lower_mark_eV": -5.6, "upper_mark_eV": -0.4}, "Te 5s": {"electrons_per_atom": 1.4, "centre_eV": -9.21, "lower_mark_eV": -11.5, "upper_mark_eV": -2.1}, "Te 5p": {"electrons_per_atom": 1.9, "centre_eV": -5.2, "lower_mark_eV": -7.1, "upper_mark_eV": -2.1}, "Cl 3p": {"electrons_per_atom": 5.6, "centre_eV": -2.91, "lower_mark_eV": -4.6, "upper_mark_eV": -0.7}, "O 2p": {"electrons_per_atom": 5.1, "centre_eV": -3.7, "lower_mark_eV": -7.1, "upper_mark_eV": -1.8}}, "shares_within_0.3_eV_of_the_valence_band_top_percent": {"Cu 3d": 65, "Cl 3p": 28, "O 2p": 4, "the rest": 2}, "shares_within_0.3_eV_of_the_conduction_band_bottom_percent": {"Cu 3d": 65, "O 2p": 25, "Te 5p": 4, "Ba 5d": 1, "the rest": 6}, "shares_of_the_highest_filled_state_percent": {"Cu 3d": 63, "Cl 3p": 33, "O 2p": 2, "the rest": 2}, "shares_of_the_lowest_empty_state_percent": {"Cu 3d": 65, "O 2p": 22, "Te 5p": 5, "Ba 5d": 1, "the rest": 7}}, "structure": {"cell": {"a": 9.266, "b": 9.275, "c": 12.224, "alpha": 110.77, "beta": 98.38, "gamma": 108.34}, "sites": [["Ba", "2i", 0.0187, 0.2798, 0.0501], ["Ba", "2i", 0.4788, 0.216, 0.942], ["Cu", "2i", 0.1868, 0.4004, 0.8287], ["Cu", "2i", 0.2303, 0.1004, 0.5149], ["Cu", "2i", 0.3072, 0.4375, 0.4816], ["Cu", "2i", 0.3155, 0.1019, 0.172], ["Te", "2i", 0.0256, 0.9755, 0.7425], ["Te", "2i", 0.219, 0.7792, 0.2594], ["Te", "2i", 0.2706, 0.7464, 0.7621], ["Te", "2i", 0.4482, 0.5239, 0.2355], ["Cl", "2i", 0.1298, 0.4579, 0.3432], ["Cl", "2i", 0.1563, 0.3189, 0.5895], ["Cl", "2i", 0.3708, 0.0425, 0.6443], ["Cl", "2i", 0.4672, 0.294, 0.4101], ["O", "2i", 0.0217, 0.6188, 0.1477], ["O", "2i", 0.0885, 0.055, 0.1467], ["O", "2i", 0.1259, 0.9474, 0.3345], ["O", "2i", 0.1654, 0.1963, 0.8503], ["O", "2i", 0.1942, 0.9088, 0.8473], ["O", "2i", 0.2285, 0.6361, 0.8634], ["O", "2i", 0.2781, 0.8725, 0.1509], ["O", "2i", 0.3079, 0.5879, 0.1518], ["O", "2i", 0.3301, 0.2946, 0.1342], ["O", "2i", 0.4161, 0.4527, 0.8628], ["O", "2i", 0.4798, 0.885, 0.8607]], "relaxed_in": "r²SCAN+U (U = 3 eV on Cu)", "starting_structure": "a calculated one from the Materials Project"}, "ground_state": {"method": "r²SCAN+U", "program": "our DFT code", "energy_above_hull_meV_per_atom": 0, "magnetic_order": "ferrimagnetic"}, "notes_on_the_results": {"notes": ["The highest energy at which Ba 5p holds most of the states is −11.35 eV, with no empty range between that and the next filled states.", "The remaining notes are on the crystal's structure and ground state.", "Its opposed Cu moments are equal, as in an antiferromagnet, and it counts as ferrimagnetic only because no symmetry relates their sites.", "The electrons with a U may settle in several states, and this is the lowest that a search found in this cell."]}, "run_times": {"this_property": ["Our DFT code, r²SCAN+U single point with density of states, 2 runs (50 atoms, 36 k-points, 245-point k-mesh for the density of states, spin-polarised): 14 min each on 16 vCPUs (AMD EPYC).", "Of these, the runs added for the analysis of the shells (methods run: r²SCAN+U) used 3.7 vCPU-hours.", "Of these, the runs added for the analysis of the band edges (methods run: r²SCAN+U) used 3.7 vCPU-hours.", "A calculation may also rest on runs that weren't added for it."]}}